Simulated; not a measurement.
{"formula": "Y2Al3Si4", "space_group": "Cmce", "property": "orbital make-up of the electronic states", "method": {"name": "r²SCAN, with Löwdin's projections of the states", "program": "our DFT code", "known_error": "In our tests on 61 crystals, our DFT code and VASP agreed within 0.05 eV on a centre and 1 point on a share nine times in ten, but another choice of orbitals often changes a share by 10 to 60% of itself, and typically moves a centre by 0.1 eV, or by 0.3 for an early metal's d and 0.7 for a metal's p."}, "notes": ["Our DFT code projects the states on free atoms' orbitals, made orthogonal by Löwdin's method, and our own script averages over energy, so counts and shares are approximate.", "A shell's centre is the mean energy of the middle 80% of its filled states, over all its element's atoms, and its marks are the means around their 10% and 90% points. Its count includes its share of the bonds, so a formally empty shell has one too.", "Energies are from the Fermi level, and states are counted down to −17 eV. A shell may have gaps between its marks, so its centre is a mean and needn't be a level. Weight in a distant band can pull a mark far out, and the centre too.", "Densities of states are of both spins, and are converged to about 5%, except beside narrow peaks and in dips. Those at the Fermi level are averaged over about 0.1 eV, so beside a steep edge they take in its tail.", "The rest of the states lies in shells that aren't named, such as most elements' outer s, or in no orbital, as between the atoms. Most metals' empty p shells aren't projected on, so their neighbours' counts and shares take in part of that weight.", "The d shell of Y is wide enough to take in part of the neighbours' states, so its weight in the filled states and at the Fermi level can be too high."], "values": {"filled_shells": {"Y 4d": {"electrons_per_atom": 2.2, "centre_eV": -3.34, "lower_mark_eV": -8.3, "upper_mark_eV": -0.8}, "Al 3p": {"electrons_per_atom": 2.0, "centre_eV": -5.27, "lower_mark_eV": -10.0, "upper_mark_eV": -1.8}, "Si 3p": {"electrons_per_atom": 2.9, "centre_eV": -3.57, "lower_mark_eV": -7.4, "upper_mark_eV": -1.1}}, "states_at_the_fermi_level_per_eV_per_atom": 0.27, "mean_states_per_eV_per_atom_in_ranges_from_the_fermi_level": {"−1.5 to 0 eV": 0.28, "−0.3 to 0 eV": 0.26, "0 to 0.3 eV": 0.38, "0 to 1.5 eV": 0.54}, "shares_at_the_fermi_level_percent": {"Y 4d": 31, "Si 3p": 28, "Al 3p": 17, "the rest": 24}, "states_at_the_fermi_level_per_eV_per_atom_of_its_element": {"Y 4d": 0.38, "Al 3p": 0.14, "Si 3p": 0.17}}, "structure": {"cell": {"a": 5.8, "b": 14.637, "c": 7.712}, "sites": [["Y", "8f", 0, 0.1136, 0.4175], ["Al", "4a", 0, 0, 0], ["Al", "8e", 0.25, 0.2836, 0.25], ["Si", "8e", 0.25, 0.4531, 0.25], ["Si", "8f", 0, 0.1863, 0.0508]], "relaxed_in": "r²SCAN", "starting_structure": "a calculated one from the Alexandria database"}, "ground_state": {"method": "r²SCAN", "program": "our DFT code", "energy_above_hull_meV_per_atom": 74, "magnetic_order": "none"}, "notes_on_the_results": {"notes": ["Within 1.5 eV of the Fermi level the density of states, per eV and atom and averaged over about 0.1 eV, is highest (0.67) at +1.40 eV. Within 1.5 eV of the Fermi level it is lowest (0.16) at −0.35 eV."]}, "run_times": {"this_property": ["Our DFT code, r²SCAN single point with density of states (18 atoms, 245 k-points, 1,296-point k-mesh for the density of states): 29 s on 16 vCPUs (AMD EPYC)."]}}